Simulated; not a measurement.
{"formula": "SrAu2In", "space_group": "R-3m", "property": "Bader charges", "method": {"name": "r²SCAN, with Bader's analysis of the density", "program": "our DFT code", "known_error": "In our tests on over 100 crystals, our DFT code's and VASP's mean charges of an element differed by 0.01 e in the median, and by about 0.3 e at most, in perchlorates, where our DFT code's match a calculation with all the electrons."}, "notes": ["A Bader charge is not an oxidation state: in a salt it's usually smaller, and in an alloy it also counts how the atoms share the space.", "Our own script averages the atoms' charges, and gives any maximum of the density on a bond between two like atoms of a non-metal or metalloid to those atoms.", "Electrons between the atoms, as in an electride, count as an atom's unless the density has a maximum there.", "The values leave out spin–orbit coupling."], "values": {"mean_charges_e": {"Sr": 1.46, "Au": -0.96, "In": 0.47}, "mean_basin_volumes_Å3": {"Sr": 19.6, "Au": 29.6, "In": 22.6}}, "structure": {"cell": {"a": 4.756, "c": 15.533}, "sites": [["Sr", "3a", 0, 0, 0], ["Au", "6c", 0, 0, 0.2099], ["In", "3b", 0, 0, 0.5]], "relaxed_in": "r²SCAN", "starting_structure": "a calculated one from the Alexandria database"}, "ground_state": {"method": "r²SCAN", "program": "our DFT code", "energy_above_hull_meV_per_atom": 65, "magnetic_order": "none"}, "run_times": {"this_property": ["Our DFT code, r²SCAN single point with Bader charges (4 atoms, 2,646 k-points): 28 s on 4 vCPUs (Intel Xeon)."]}}